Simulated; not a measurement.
{"formula": "AgIn2PSe2", "space_group": "I-4m2", "property": "large polarons", "method": {"name": "r²SCAN+rVV10, by Fröhlich's model and Feynman's solution of it, from the band masses, the Born charges and the vibrations at Γ, with the response to a field in r²SCAN", "program": "dft", "known_error": "In our tests on six simple semiconductors and halides, the electrons' coupling lay within 20% of the value that follows from measurements in five (listed by Devreese, arXiv:cond-mat/0004497) and was half of it in CuCl (whose measured phonon we took from memory), and holes, edges of d or f bands and compounds of Pb, Bi or Po weren't tested."}, "notes": ["Spin–orbit coupling is left out. Where the edge is made of the p, d or f levels of In or Se, it can change a mass severalfold, and the other values change with the mass.", "Masses are in electron masses, at the polar phonons' energy from each band edge, and α is the Fröhlich coupling. The model leaves out short-range forces, which can trap a carrier whatever its α.", "The remaining notes are on the crystal's structure and ground state.", "r²SCAN+rVV10 puts Cu's and Ag's filled d levels too high, so such a compound's gap is typically 0.6 to 1.1 eV too narrow, and can close."], "caution": "Some of these results are doubtful; see the notes after them.", "structure": {"cell": {"a": 4.18, "c": 18.456}, "sites": [["Ag", "2a", 0, 0, 0], ["In", "4e", 0, 0, 0.3289], ["P", "2c", 0, 0.5, 0.25], ["Se", "4f", 0, 0.5, 0.5865]], "relaxed_in": "r²SCAN+rVV10", "starting_structure": "a calculated one, made by putting other elements into a structure from the Materials Project or the Crystallography Open Database and relaxing it with the learned potential PET-OMat"}, "values": {"electron_frohlich_coupling": 0.141, "electron_polaron_binding_meV": 4.0, "electron_polaron_mass_m_e": 0.057, "hole_frohlich_coupling": 0.41, "hole_polaron_binding_meV": 12, "hole_polaron_mass_m_e": 0.6, "mean_longitudinal_polar_phonon_meV": 28}, "ground_state": {"method": "r²SCAN+rVV10", "program": "dft", "energy_above_hull_meV_per_atom": 16, "magnetic_order": "none"}, "notes_on_the_results": {"notes": ["ε∞ is 9.07 and ε₀ is 12.0, and 1/ε∞ − 1/ε₀, as a mean over directions, is 0.0266. The longitudinal polar modes that screen most lie between 19 and 41 meV.", "Electrons, at Γ: the conductivity mass is 0.056, and α uses ⟨√m⟩² = 0.057. Summed over the polar modes, α is 0.14, and with a mean phonon of 28 meV the length √(ħ/2mω) is 49.0 Å. The polaron is bound by 4.0 meV, and its mass is 0.057.", "Holes, at Γ: the conductivity mass is 0.55, and α uses ⟨√m⟩² = 0.48, over 2 bands. Summed over the polar modes, α is 0.41, and with a mean phonon of 28 meV the length √(ħ/2mω) is 16.9 Å. The polaron is bound by 11.6 meV, and its mass is 0.60. With the band's anisotropy, the coupling is taken to add to the polaron's mass as α = 0.48 would in a round band. By direction and band, the masses run from about 0.052 to 3.1 or more, so one mass stands for them only roughly.", "With so narrow a calculated gap, ε∞ and a light band's mass can be far off, and the polarons' values with them."]}, "run_times": {"this_property": ["r²SCAN+rVV10 finite-difference Γ-point phonons with their ground state (6 atoms, 243 k-points): 40 s on 16 vCPUs (AMD EPYC).", "r²SCAN DFPT permittivity and Born charges with their ground state (6 atoms, 243 k-points, 243-point k-mesh for the density and further k-points of its own for the field's response): 28 s on 16 vCPUs (AMD EPYC).", "r²SCAN+rVV10 single point with band energies (6 atoms, 144 k-points, bands at 49 k-points): 10 s on 4 vCPUs (AMD EPYC).", "Together these used 19 vCPU-minutes."]}}